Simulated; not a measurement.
{"formula": "Tl2HgSnI4", "space_group": "C2/m", "property": "effective masses", "method": {"name": "r²SCAN+rVV10 without spin–orbit coupling or phonons, as the bare bands' conductivity masses, averaged over each edge's carriers at 300 K", "program": "The DFT code and BoltzTraP2 26.3.1", "known_error": "Without spin–orbit coupling, masses in compounds of Tl, Pb, Bi, Po or At can be far off, and in our tests on two lead chalcogenides were about four times the measured ones or more."}, "notes": ["A carrier's mass is the harmonic mean over directions.", "The distance to the next band is the least at one k-point, among the states within 0.1 eV of the edge.", "Spin–orbit coupling on its heavy atoms can change the masses markedly.", "Coordinates of k are in the reciprocal axes of the conventional cell.", "The remaining notes are on the crystal's structure and ground state.", "Without spin–orbit coupling, the gap in r²SCAN+rVV10 of a halide of Tl or Pb is typically about 10% too narrow.", "With spin–orbit coupling a gap in r²SCAN+rVV10 is usually too narrow, so it needn't be nearer the real one than the gap without."], "structure": {"cell": {"a": 13.946, "b": 4.701, "c": 9.936, "beta": 112.06}, "sites": [["Tl", "4i", 0.3189, 0, 0.8047], ["Hg", "2a", 0, 0, 0], ["Sn", "2d", 0, 0.5, 0.5], ["I", "4i", 0.1263, 0, 0.4296], ["I", "4i", 0.3492, 0, 0.1734]], "relaxed_in": "r²SCAN+rVV10", "starting_structure": "a calculated one from the Alexandria database"}, "values": {"electron_mass_mₑ": 0.32, "electron_masses_by_direction_mₑ": {"at 8° from a": 0.28, "along b": 0.31, "at 8° from the normal to the ab plane": 0.36}, "electron_density_of_states_mass_mₑ": 0.5, "effective_density_of_conduction_states_at_300_K_per_cm3": 8.9e+18, "conduction_bottom_at": "zone-boundary point k = (0.5, 0.5, −0.5)", "distance_to_the_next_conduction_band_eV": 1.04, "hole_mass_mₑ": 0.56, "hole_masses_by_direction_mₑ": {"at 13° from c": 0.45, "along b": 0.59, "at 13° from the normal to the bc plane": 0.72}, "hole_density_of_states_mass_mₑ": 0.88, "effective_density_of_valence_states_at_300_K_per_cm3": 2.1e+19, "valence_top_at": "near k = (0.02, 0.33, 0.49)", "distance_to_the_next_valence_band_eV": 0.94}, "ground_state": {"method": "r²SCAN+rVV10", "program": "dft", "energy_above_hull_meV_per_atom": 31, "magnetic_order": "none"}, "run_times": {"this_property": ["r²SCAN+rVV10 single point with band energies, 5 runs (8 atoms, 36 k-points): from 11 s (bands at 58 k-points) to 25 s (bands at 320 k-points) on 16 vCPUs (Intel Xeon), summing to 89 s.", "r²SCAN+rVV10 single point with band energies, 2 runs (8 atoms, 36 k-points): 11 s (bands at 1 k-point) and 24 s (bands at 43 k-points) on 4 vCPUs (Intel Xeon).", "BoltzTraP2, band interpolation and Boltzmann transport (8 atoms, 2 bands, 594 irreducible k-points): 31 s on 4 vCPUs (AMD EPYC).", "Together these used 28 vCPU-minutes."]}}